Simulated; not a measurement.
{"material": "Lu on H-terminated diamond(111)", "family": "contacts to diamond", "design": {"semiconductor": "diamond", "face": "(111)", "contact": "Lu", "termination": "H"}, "name": "Lu on H-terminated diamond(111)", "semiconductor": "diamond", "semiconductor_face": "(111)", "contact": "Lu", "contact_structure": "hcp", "contact_space_group": "P6_3/mmc", "spin": "none, so any magnetic order is left out", "terminating_element": "H", "segregated_element": null, "method": "Periodic cells of alternating semiconductor and contact, each with two interfaces and its own orientation of the contact, which takes the strain. The learned potential PET-MAD chose each cell's endings and arrangement. Our DFT code then relaxed all but the semiconductor's middle in r²SCAN (PAW, 480 eV). A barrier joins r²SCAN's Fermi level to the bulk's HSE06 band edges through the electrostatic potential in that middle, with spin–orbit coupling in the valence edge. It and the interface energy are means of the cell's two interfaces. The interface energy is against the bulk semiconductor and the strained contact, whose strain energy is the learned potential's, at the chemical potentials given, which are in the middle of any range that is left free, and against the pure element for any added atoms. That with no reservoir has each cell at the potentials that favour it least, of those that the two crystals allow. A relaxation has settled once its forces are under 0.12 eV/Å and the next step promises under 0.03 eV, or once they are under 0.35 eV/Å and two steps have gained under 0.03 eV.", "check_against_measurements": {"summary": "This method failed its comparison with measurements on such contacts. Against published hole barriers of 38 contacts on bare or terminated diamond, it was 0.62 eV off (root mean square), and 0.31 eV too high on average. The difference between two contacts or terminations was 0.66 eV off, which ties with the 0.67 eV of predicting none. Compounds and interface energies are unchecked. That comparison came before terminated faces were made to keep their order, and a rerun of most of those cases was no better. The calculated gap is 5.30 eV, against a measured 5.47 (as quoted by Baumann and Nemanich, Journal of Applied Physics 83, 2072, 1998). So these values are this method's, and aren't known to be a real contact's.", "properties": {}}, "known_limit": "Where our DFT code holds a lanthanide's 4f shell in the core, it uses pslibrary's PAW files with an added f projector. That projector was set by agreement with VASP, so a repeat in VASP isn't wholly independent.", "notes": ["the 4f electrons of Lu are held in the core, as for a trivalent atom", "every interface is clean and at 0 K; the search lets the outer 3 to 4 Å of each crystal mix, which for a reactive metal can take up most or all of the contact, as that may be only 11 Å thick", "the search is short and can miss the lowest arrangement, and the barriers have no image lowering or band bending", "the k-mesh is shifted to leave out the zone's centre, so states at a band's very edge aren't sampled; a negative barrier means that the Fermi level lies in the band, and its size is rough", "VASP supplied the band edges' small steps from the k-mesh to the true extrema, and the spin–orbit shift", "each face has one terminating atom for each of its outer atoms, and the search favoured arrangements that keep that layer on it under the contact"], "electron_barrier_eV": 4.06, "hole_barrier_eV": 1.24, "hse06_band_gap_eV": 5.3, "interface_energy_J_per_m2": 0.4, "interface_energy_with_no_reservoir_J_per_m2": 0.4, "values_are": "means over the cells", "cells_without_a_result": 0, "barrier_standard_error_eV": 0.1, "barrier_standard_error_is": "from the 0.14 eV by which such a contact's cells usually scatter", "chemical_potentials_against_the_elements_eV": {"C": 0.0, "Lu": 0.0}, "cells": [{"contact_face": "(0001)", "contact_strains_percent": [-5.3, -5.3], "area_angstrom2": 38.4, "formula": "C126H14Lu24", "electron_barrier_eV": 4.09, "hole_barrier_eV": 1.21, "interface_energy_J_per_m2": 0.51, "rough_electron_barriers_at_the_semiconductors_upper_and_lower_faces_from_the_field_in_its_middle_eV": [4.02, 4.15], "k_mesh": [6, 6, 1], "largest_force_eV_per_angstrom": 0.169, "relaxation_settled": true, "thickest_mixed_layer_angstrom": 0.0, "contact_atoms": 24, "contact_atoms_over_3.6_angstrom_from_the_semiconductors": 24, "structure_from_the_learned_potential": {"lattice_angstrom": [[-1.259, 6.541, 0.0], [-5.035, -4.361, 0.0], [-1.675, 1.645, 38.647]], "species": ["Lu", "Lu", "Lu", "Lu", "Lu", "Lu", "Lu", "Lu", "H", "H", "H", "H", "H", "H", "H", "C", "C", "C", "C", "C", "C", "C", "C", "C", "C", "C", "C", "C", "C", "C", "C", "C", "C", "C", "C", "C", "C", "C", "C", "C", "C", "C", "C", "C", "C", "C", "C", "C", "C", "C", "C", "C", "C", "C", "C", "C", "C", "C", "C", "C", "C", "C", "C", "C", "C", "C", "C", "C", "C", "C", "C", "C", "C", "C", "C", "C", "C", "C", "C", "C", "C", "C", "C", "C", "C", "C", "C", "C", "C", "C", "C", "C", "C", "C", "C", "C", "C", "C", "C", "C", "C", "C", "C", "C", "C", "C", "C", "C", "C", "C", "C", "C", "C", "C", "C", "C", "C", "C", "C", "C", "C", "C", "C", "C", "C", "C", "C", "C", "C", "C", "C", "C", "C", "C", "C", "C", "C", "C", "C", "C", "C", "H", "H", "H", "H", "H", "H", "H", "Lu", "Lu", "Lu", "Lu", "Lu", "Lu", "Lu", "Lu", "Lu", "Lu", "Lu", "Lu", "Lu", "Lu", "Lu", "Lu"], "cartesian_positions_angstrom": [[-5.889, 1.952, -15.094], [-5.261, -1.32, -15.098], [-2.744, 0.861, -15.097], [-3.371, 4.132, -15.096], [-0.858, 1.224, -12.385], [-1.48, 4.506, -12.382], [-3.999, 2.319, -12.379], [-3.369, -0.954, -12.387], [-1.252, 5.102, -9.559], [-1.268, 0.718, -9.563], [-2.511, 2.904, -9.555], [-3.776, 0.727, -9.56], [-2.504, -1.458, -9.562], [-5.04, 2.917, -9.561], [-5.036, -1.448, -9.556], [-2.519, 2.908, -8.446], [-3.777, 0.727, -8.45], [-1.257, 5.088, -8.447], [-1.259, 0.728, -8.451], [-2.517, -1.453, -8.45], [-5.034, -1.451, -8.447], [-5.036, 2.909, -8.45], [-5.034, 1.455, -7.969], [-3.778, 3.635, -7.968], [-1.258, -0.726, -7.97], [-3.774, -0.726, -7.969], [-5.037, -2.906, -7.971], [-1.259, 3.634, -7.968], [-2.518, 1.454, -7.97], [-5.037, 1.456, -6.42], [-3.779, -0.725, -6.421], [-5.038, -2.906, -6.422], [-3.779, 3.637, -6.421], [-1.26, -0.726, -6.421], [-1.26, 3.634, -6.42], [-2.521, 1.454, -6.422], [-2.519, 4.362, -5.909], [-1.262, 2.18, -5.909], [-3.778, 2.183, -5.91], [-3.779, -2.179, -5.91], [-2.52, 0.001, -5.909], [-5.038, 0.002, -5.909], [-6.296, 2.182, -5.908], [-1.259, 2.178, -4.367], [-2.517, 4.362, -4.367], [-3.778, -2.179, -4.368], [-6.294, 2.182, -4.366], [-5.035, -0.001, -4.368], [-2.519, -0.001, -4.368], [-3.776, 2.182, -4.368], [-5.037, -1.454, -3.852], [-1.257, 5.088, -3.853], [-3.777, 0.728, -3.853], [-5.035, 2.909, -3.853], [-1.26, 0.724, -3.853], [-2.516, 2.908, -3.854], [-2.518, -1.454, -3.853], [-5.036, -1.454, -2.313], [-1.259, 5.088, -2.313], [-3.777, 0.727, -2.313], [-5.036, 2.907, -2.313], [-1.259, 0.727, -2.313], [-2.518, 2.907, -2.313], [-2.518, -1.454, -2.313], [-3.777, -0.727, -1.799], [-5.036, 1.454, -1.799], [-2.518, 1.454, -1.799], [-3.777, 3.634, -1.799], [-5.036, -2.907, -1.799], [-1.259, 3.634, -1.799], [-1.259, -0.727, -1.799], [-3.777, -0.727, -0.257], [-5.036, 1.454, -0.257], [-2.518, 1.454, -0.257], [-3.777, 3.634, -0.257], [-5.036, -2.907, -0.257], [-1.259, 3.634, -0.257], [-1.259, -0.727, -0.257], [-2.518, 0.0, 0.257], [-3.777, 2.18, 0.257], [-1.259, 2.18, 0.257], [-2.518, 4.361, 0.257], [-3.777, -2.18, 0.257], [-5.036, 0.0, 0.257], [-1.259, 6.541, 0.257], [-2.518, 0.0, 1.799], [-3.777, 2.18, 1.799], [-1.259, 2.18, 1.799], [-2.518, 4.361, 1.799], [-3.777, -2.18, 1.799], [-5.036, 0.0, 1.799], [-1.259, 6.541, 1.799], [-1.259, 0.727, 2.313], [-2.518, 2.907, 2.313], [-5.036, -1.454, 2.313], [-1.259, 5.088, 2.313], [-2.518, -1.454, 2.313], [-3.777, 0.727, 2.313], [-5.036, 2.907, 2.313], [-1.261, 0.727, 3.856], [-2.52, 2.904, 3.851], [-5.032, -1.453, 3.853], [-1.258, 5.086, 3.852], [-2.518, -1.453, 3.853], [-3.776, 0.731, 3.854], [-5.038, 2.905, 3.851], [-1.255, -0.727, 4.365], [-3.778, 3.632, 4.361], [-3.778, -0.722, 4.366], [-1.259, 3.633, 4.361], [-5.038, 1.452, 4.362], [-2.518, 1.454, 4.366], [-5.035, -2.907, 4.364], [-5.035, -2.908, 5.906], [-5.035, 1.456, 5.902], [-2.522, 1.454, 5.906], [-1.26, -0.73, 5.906], [-1.26, 3.632, 5.903], [-3.778, -0.724, 5.907], [-3.778, 3.634, 5.903], [-1.261, 2.179, 6.419], [-3.779, 2.183, 6.419], [-3.776, -2.178, 6.416], [-6.296, 2.178, 6.418], [-2.518, -0.0, 6.417], [-5.04, 0.002, 6.414], [-2.518, 4.358, 6.416], [-3.778, -2.18, 7.965], [-5.038, -4.362, 7.967], [-1.267, 2.179, 7.967], [-3.778, 2.179, 7.966], [-2.519, 0.004, 7.965], [-5.036, -0.0, 7.964], [-2.523, 4.363, 7.966], [-5.037, 2.906, 8.444], [-3.778, 0.726, 8.442], [-1.259, 0.724, 8.447], [-5.039, -1.455, 8.44], [-2.522, -1.449, 8.443], [-2.523, 2.91, 8.445], [-1.261, 5.086, 8.444], [-5.048, 2.915, 9.557], [-3.776, 0.728, 9.553], [-2.521, 2.914, 9.554], [-5.04, -1.446, 9.551], [-1.26, 0.707, 9.559], [-2.519, -1.453, 9.554], [-1.248, 5.094, 9.557], [-3.791, -0.768, 12.345], [-1.896, 4.683, 12.348], [-4.427, 2.507, 12.349], [-1.274, 1.403, 12.353], [-5.048, 0.689, 15.052], [-4.421, -2.582, 15.052], [-1.902, -0.405, 15.052], [-2.532, 2.868, 15.055], [-4.418, 2.498, 17.899], [-1.9, 4.678, 17.899], [-3.789, -0.773, 17.899], [-1.271, 1.407, 17.899], [-4.42, -2.58, 20.705], [-1.902, -0.4, 20.705], [-5.05, 0.69, 20.705], [-2.532, 2.87, 20.705]]}, "structure_relaxed_in_r2scan": {"lattice_angstrom": [[-1.259, 6.541, 0.0], [-5.035, -4.361, 0.0], [-1.676, 1.669, 39.753]], "species": ["Lu", "Lu", "Lu", "Lu", "Lu", "Lu", "Lu", "Lu", "H", "H", "H", "H", "H", "H", "H", "C", "C", "C", "C", "C", "C", "C", "C", "C", "C", "C", "C", "C", "C", "C", "C", "C", "C", "C", "C", "C", "C", "C", "C", "C", "C", "C", "C", "C", "C", "C", "C", "C", "C", "C", "C", "C", "C", "C", "C", "C", "C", "C", "C", "C", "C", "C", "C", "C", "C", "C", "C", "C", "C", "C", "C", "C", "C", "C", "C", "C", "C", "C", "C", "C", "C", "C", "C", "C", "C", "C", "C", "C", "C", "C", "C", "C", "C", "C", "C", "C", "C", "C", "C", "C", "C", "C", "C", "C", "C", "C", "C", "C", "C", "C", "C", "C", "C", "C", "C", "C", "C", "C", "C", "C", "C", "C", "C", "C", "C", "C", "C", "C", "C", "C", "C", "C", "C", "C", "C", "C", "C", "C", "C", "C", "C", "H", "H", "H", "H", "H", "H", "H", "Lu", "Lu", "Lu", "Lu", "Lu", "Lu", "Lu", "Lu", "Lu", "Lu", "Lu", "Lu", "Lu", "Lu", "Lu", "Lu"], "cartesian_positions_angstrom": [[-5.902, 1.942, -15.742], [-5.272, -1.328, -15.741], [-2.753, 0.853, -15.745], [-3.384, 4.122, -15.743], [-0.846, 1.272, -12.916], [-1.477, 4.54, -12.912], [-3.992, 2.361, -12.92], [-3.363, -0.908, -12.923], [-1.256, 5.094, -9.565], [-1.266, 0.721, -9.561], [-2.511, 2.908, -9.56], [-3.783, 0.725, -9.563], [-2.518, -1.462, -9.563], [-5.047, 2.915, -9.563], [-5.041, -1.451, -9.561], [-2.519, 2.907, -8.455], [-3.778, 0.726, -8.457], [-1.26, 5.086, -8.458], [-1.261, 0.725, -8.454], [-2.52, -1.455, -8.456], [-5.037, -1.453, -8.456], [-5.037, 2.907, -8.457], [-5.036, 1.451, -7.974], [-3.778, 3.633, -7.972], [-1.26, -0.729, -7.972], [-3.778, -0.727, -7.972], [-5.036, -2.908, -7.973], [-1.26, 3.633, -7.972], [-2.52, 1.453, -7.972], [-5.036, 1.451, -6.424], [-3.776, -0.727, -6.422], [-5.037, -2.908, -6.421], [-3.777, 3.633, -6.423], [-1.26, -0.729, -6.421], [-1.259, 3.634, -6.422], [-2.519, 1.452, -6.422], [-2.519, 4.359, -5.91], [-1.261, 2.18, -5.911], [-3.778, 2.179, -5.912], [-3.776, -2.181, -5.911], [-2.518, -0.001, -5.911], [-5.035, -0.002, -5.911], [-6.295, 2.179, -5.911], [-1.263, 2.181, -4.368], [-2.518, 4.36, -4.366], [-3.779, -2.18, -4.367], [-6.296, 2.181, -4.366], [-5.037, 0.001, -4.367], [-2.519, 0.0, -4.367], [-3.778, 2.18, -4.367], [-5.039, -1.453, -3.854], [-1.26, 5.088, -3.854], [-3.778, 0.727, -3.854], [-5.037, 2.908, -3.854], [-1.261, 0.727, -3.854], [-2.52, 2.908, -3.852], [-2.519, -1.453, -3.855], [-5.036, -1.454, -2.313], [-1.259, 5.088, -2.313], [-3.777, 0.727, -2.313], [-5.036, 2.907, -2.313], [-1.259, 0.727, -2.313], [-2.518, 2.907, -2.313], [-2.518, -1.454, -2.313], [-3.777, -0.727, -1.799], [-5.036, 1.454, -1.799], [-2.518, 1.454, -1.799], [-3.777, 3.634, -1.799], [-5.036, -2.907, -1.799], [-1.259, 3.634, -1.799], [-1.259, -0.727, -1.799], [-3.777, -0.727, -0.257], [-5.036, 1.454, -0.257], [-2.518, 1.454, -0.257], [-3.777, 3.634, -0.257], [-5.036, -2.907, -0.257], [-1.259, 3.634, -0.257], [-1.259, -0.727, -0.257], [-2.518, 0.0, 0.257], [-3.777, 2.18, 0.257], [-1.259, 2.18, 0.257], [-2.518, 4.361, 0.257], [-3.777, -2.18, 0.257], [-5.036, 0.0, 0.257], [-1.259, 6.541, 0.257], [-2.518, 0.0, 1.799], [-3.777, 2.18, 1.799], [-1.259, 2.18, 1.799], [-2.518, 4.361, 1.799], [-3.777, -2.18, 1.799], [-5.036, 0.0, 1.799], [-1.259, 6.541, 1.799], [-1.259, 0.727, 2.313], [-2.518, 2.907, 2.313], [-5.036, -1.454, 2.313], [-1.259, 5.088, 2.313], [-2.518, -1.454, 2.313], [-3.777, 0.727, 2.313], [-5.036, 2.907, 2.313], [-1.258, 0.727, 3.853], [-2.517, 2.906, 3.854], [-5.034, -1.454, 3.852], [-1.257, 5.089, 3.855], [-2.516, -1.452, 3.851], [-3.775, 0.727, 3.853], [-5.035, 2.91, 3.854], [-1.258, -0.726, 4.368], [-3.774, 3.637, 4.367], [-3.775, -0.728, 4.367], [-1.256, 3.633, 4.366], [-5.033, 1.455, 4.368], [-2.515, 1.453, 4.368], [-5.036, -2.906, 4.367], [-5.031, -2.912, 5.911], [-5.029, 1.452, 5.912], [-2.513, 1.451, 5.912], [-1.254, -0.731, 5.912], [-1.254, 3.632, 5.91], [-3.773, -0.73, 5.912], [-3.77, 3.631, 5.912], [-1.253, 2.179, 6.424], [-3.77, 2.179, 6.426], [-3.772, -2.184, 6.425], [-6.288, 2.176, 6.424], [-2.513, -0.003, 6.426], [-5.031, -0.001, 6.425], [-2.511, 4.357, 6.427], [-3.773, -2.188, 7.978], [-5.031, -4.367, 7.976], [-1.256, 2.175, 7.977], [-3.771, 2.176, 7.976], [-2.515, -0.006, 7.979], [-5.032, -0.004, 7.976], [-2.514, 4.357, 7.978], [-5.031, 2.9, 8.461], [-3.773, 0.723, 8.459], [-1.255, 0.721, 8.458], [-5.032, -1.458, 8.46], [-2.515, -1.46, 8.463], [-2.514, 2.904, 8.464], [-1.255, 5.083, 8.464], [-5.034, 2.906, 9.569], [-3.764, 0.722, 9.566], [-2.512, 2.904, 9.571], [-5.035, -1.461, 9.567], [-1.256, 0.718, 9.566], [-2.517, -1.462, 9.57], [-1.248, 5.085, 9.572], [-3.828, -0.831, 12.748], [-1.94, 4.62, 12.751], [-4.458, 2.437, 12.75], [-1.31, 1.352, 12.745], [-5.064, 0.687, 15.533], [-4.433, -2.582, 15.531], [-1.917, -0.4, 15.532], [-2.547, 2.869, 15.532], [-4.458, 2.443, 18.351], [-1.94, 4.624, 18.351], [-3.828, -0.827, 18.351], [-1.31, 1.353, 18.352], [-4.411, -2.512, 21.169], [-1.893, -0.332, 21.166], [-5.04, 0.759, 21.169], [-2.522, 2.939, 21.166]]}}, {"contact_face": "(10-10)", "contact_strains_percent": [5.5, -5.3], "area_angstrom2": 38.4, "formula": "C140H14Lu20", "electron_barrier_eV": 4.03, "hole_barrier_eV": 1.27, "interface_energy_J_per_m2": 0.3, "k_mesh": [6, 6, 1], "largest_force_eV_per_angstrom": 0.191, "relaxation_settled": true, "thickest_mixed_layer_angstrom": 0.0, "contact_atoms": 20, "contact_atoms_over_3.6_angstrom_from_the_semiconductors": 20, "structure_from_the_learned_potential": {"lattice_angstrom": [[-1.259, 6.541, 0.0], [-5.035, -4.361, 0.0], [2.672, -1.363, 38.895]], "species": ["Lu", "Lu", "Lu", "Lu", "Lu", "Lu", "H", "H", "H", "H", "H", "H", "H", "C", "C", "C", "C", "C", "C", "C", "C", "C", "C", "C", "C", "C", "C", "C", "C", "C", "C", "C", "C", "C", "C", "C", "C", "C", "C", "C", "C", "C", "C", "C", "C", "C", "C", "C", "C", "C", "C", "C", "C", "C", "C", "C", "C", "C", "C", "C", "C", "C", "C", "C", "C", "C", "C", "C", "C", "C", "C", "C", "C", "C", "C", "C", "C", "C", "C", "C", "C", "C", "C", "C", "C", "C", "C", "C", "C", "C", "C", "C", "C", "C", "C", "C", "C", "C", "C", "C", "C", "C", "C", "C", "C", "C", "C", "C", "C", "C", "C", "C", "C", "C", "C", "C", "C", "C", "C", "C", "C", "C", "C", "C", "C", "C", "C", "C", "C", "C", "C", "C", "C", "C", "C", "C", "C", "C", "C", "C", "C", "C", "C", "C", "C", "C", "C", "C", "C", "C", "C", "C", "C", "H", "H", "H", "H", "H", "H", "H", "Lu", "Lu", "Lu", "Lu", "Lu", "Lu", "Lu", "Lu", "Lu", "Lu", "Lu", "Lu", "Lu", "Lu"], "cartesian_positions_angstrom": [[-5.164, 0.992, -17.06], [-2.64, 3.18, -17.06], [-0.748, 1.007, -15.185], [-3.264, -1.173, -15.183], [-3.902, 2.094, -14.255], [-1.385, 4.271, -14.203], [-2.513, 0.007, -11.609], [0.004, 0.015, -11.608], [-1.258, 2.183, -11.602], [-2.535, 4.364, -11.606], [-5.008, 0.012, -11.613], [-3.777, -2.182, -11.605], [-3.764, 2.197, -11.602], [-2.514, 0.006, -10.504], [0.004, 0.005, -10.5], [-1.254, 2.185, -10.495], [-3.773, -2.177, -10.5], [-2.516, 4.367, -10.491], [-5.03, 0.006, -10.499], [-3.772, 2.186, -10.489], [-5.03, -1.448, -10.021], [-2.512, 2.911, -10.016], [-3.772, 0.731, -10.018], [-2.517, -1.446, -10.018], [-5.032, 2.911, -10.016], [-1.254, 0.731, -10.017], [-1.252, 5.092, -10.019], [-5.033, -1.45, -8.472], [-2.514, 2.91, -8.469], [-5.032, 2.911, -8.468], [-3.772, 0.727, -8.47], [-1.257, 0.729, -8.47], [-2.514, -1.45, -8.47], [-1.257, 5.092, -8.468], [-1.257, -0.724, -7.955], [-5.031, 1.456, -7.959], [-1.256, 3.638, -7.958], [-3.773, -0.726, -7.956], [-2.515, 1.456, -7.955], [-5.034, -2.903, -7.958], [-3.773, 3.638, -7.956], [-1.259, -0.728, -6.413], [-1.256, 3.636, -6.416], [-5.035, 1.451, -6.416], [-3.771, -0.728, -6.414], [-3.779, 3.633, -6.414], [-5.04, -2.912, -6.415], [-2.519, 1.455, -6.413], [-1.259, 2.183, -5.903], [-5.032, -0.002, -5.907], [-2.517, 4.359, -5.909], [-3.779, 2.179, -5.9], [-5.034, -4.365, -5.903], [-3.781, -2.182, -5.907], [-2.515, 0.002, -5.903], [-5.033, 0.001, -4.368], [-1.26, 2.184, -4.365], [-2.513, -0.001, -4.364], [0.001, 0.001, -4.365], [-2.514, 4.36, -4.371], [-3.776, -2.18, -4.368], [-3.777, 2.18, -4.362], [-5.034, -1.452, -3.855], [-1.256, 5.088, -3.855], [-3.773, 0.725, -3.854], [-5.036, 2.909, -3.854], [-1.256, 0.73, -3.853], [-2.518, 2.909, -3.853], [-2.515, -1.456, -3.856], [-5.036, -1.454, -2.313], [-1.259, 5.088, -2.313], [-3.777, 0.727, -2.313], [-5.036, 2.907, -2.313], [-1.259, 0.727, -2.313], [-2.518, 2.907, -2.313], [-2.518, -1.454, -2.313], [-3.777, -0.727, -1.799], [-5.036, 1.454, -1.799], [-2.518, 1.454, -1.799], [-3.777, 3.634, -1.799], [-5.036, -2.907, -1.799], [-1.259, 3.634, -1.799], [-1.259, -0.727, -1.799], [-3.777, -0.727, -0.257], [-5.036, 1.454, -0.257], [-2.518, 1.454, -0.257], [-3.777, 3.634, -0.257], [-5.036, -2.907, -0.257], [-1.259, 3.634, -0.257], [-1.259, -0.727, -0.257], [-2.518, 0.0, 0.257], [-3.777, 2.18, 0.257], [-1.259, 2.18, 0.257], [-2.518, 4.361, 0.257], [-3.777, -2.18, 0.257], [-5.036, 0.0, 0.257], [-1.259, 6.541, 0.257], [-2.518, 0.0, 1.799], [-3.777, 2.18, 1.799], [-1.259, 2.18, 1.799], [-2.518, 4.361, 1.799], [-3.777, -2.18, 1.799], [-5.036, 0.0, 1.799], [-1.259, 6.541, 1.799], [-1.259, 0.727, 2.313], [-2.518, 2.907, 2.313], [-5.036, -1.454, 2.313], [-1.259, 5.088, 2.313], [-2.518, -1.454, 2.313], [-3.777, 0.727, 2.313], [-5.036, 2.907, 2.313], [-1.263, 0.727, 3.857], [-2.521, 2.91, 3.852], [-5.04, -1.45, 3.857], [-1.262, 5.087, 3.854], [-2.523, -1.455, 3.853], [-3.779, 0.728, 3.854], [-5.039, 2.907, 3.854], [-3.779, 3.633, 4.365], [-5.038, -2.906, 4.367], [-2.522, 1.458, 4.37], [-3.778, -0.726, 4.366], [-1.264, -0.73, 4.367], [-5.039, 1.453, 4.366], [-1.265, 3.635, 4.369], [-5.032, -2.9, 5.907], [-3.776, 3.638, 5.903], [-1.258, -0.721, 5.909], [-3.776, -0.72, 5.905], [-1.263, 3.638, 5.908], [-5.036, 1.458, 5.906], [-2.517, 1.46, 5.91], [-3.773, -2.174, 6.418], [-1.256, 2.184, 6.42], [-5.037, 0.003, 6.418], [-5.033, -4.353, 6.417], [-2.517, 0.006, 6.42], [-2.521, 4.366, 6.42], [-3.778, 2.184, 6.419], [-3.778, -2.171, 7.969], [-6.298, 2.189, 7.968], [-5.041, 0.007, 7.969], [-1.259, 2.187, 7.971], [-2.522, 0.003, 7.969], [-2.522, 4.37, 7.972], [-3.781, 2.186, 7.972], [-1.264, 5.096, 8.441], [-2.521, 2.915, 8.437], [-5.039, 2.916, 8.446], [-2.52, -1.447, 8.453], [-1.265, 0.732, 8.451], [-3.78, 0.732, 8.443], [-5.036, -1.446, 8.453], [-2.515, -1.432, 9.559], [-1.261, 0.744, 9.555], [-5.031, -1.452, 9.56], [-1.249, 5.126, 9.559], [-5.06, 2.941, 9.561], [-2.522, 2.894, 9.556], [-3.768, 0.712, 9.558], [-1.84, 3.993, 12.007], [-4.357, 1.813, 12.018], [-1.21, 0.721, 12.925], [-3.729, -1.458, 12.983], [-5.628, 0.725, 14.836], [-3.097, 2.893, 14.836], [-2.476, -0.372, 15.852], [-4.997, -2.554, 15.852], [-1.85, 3.993, 17.831], [-4.368, 1.812, 17.83], [-3.744, -1.462, 18.837], [-1.227, 0.719, 18.835], [-3.11, 2.908, 20.811], [-5.632, 0.731, 20.81]]}, "structure_relaxed_in_r2scan": {"lattice_angstrom": [[-1.259, 6.541, 0.0], [-5.035, -4.361, 0.0], [2.695, -1.373, 40.048]], "species": ["Lu", "Lu", "Lu", "Lu", "Lu", "Lu", "H", "H", "H", "H", "H", "H", "H", "C", "C", "C", "C", "C", "C", "C", "C", "C", "C", "C", "C", "C", "C", "C", "C", "C", "C", "C", "C", "C", "C", "C", "C", "C", "C", "C", "C", "C", "C", "C", "C", "C", "C", "C", "C", "C", "C", "C", "C", "C", "C", "C", "C", "C", "C", "C", "C", "C", "C", "C", "C", "C", "C", "C", "C", "C", "C", "C", "C", "C", "C", "C", "C", "C", "C", "C", "C", "C", "C", "C", "C", "C", "C", "C", "C", "C", "C", "C", "C", "C", "C", "C", "C", "C", "C", "C", "C", "C", "C", "C", "C", "C", "C", "C", "C", "C", "C", "C", "C", "C", "C", "C", "C", "C", "C", "C", "C", "C", "C", "C", "C", "C", "C", "C", "C", "C", "C", "C", "C", "C", "C", "C", "C", "C", "C", "C", "C", "C", "C", "C", "C", "C", "C", "C", "C", "C", "C", "C", "C", "H", "H", "H", "H", "H", "H", "H", "Lu", "Lu", "Lu", "Lu", "Lu", "Lu", "Lu", "Lu", "Lu", "Lu", "Lu", "Lu", "Lu", "Lu"], "cartesian_positions_angstrom": [[-5.162, 0.987, -17.521], [-2.649, 3.166, -17.521], [-0.76, 0.986, -15.633], [-3.278, -1.194, -15.631], [-3.906, 2.076, -14.614], [-1.389, 4.258, -14.62], [-2.522, -0.006, -11.622], [-0.008, 0.003, -11.617], [-1.261, 2.174, -11.62], [-2.53, 4.359, -11.626], [-5.028, -0.002, -11.626], [-3.783, -2.184, -11.62], [-3.78, 2.181, -11.62], [-2.522, -0.003, -10.519], [-0.006, -0.002, -10.513], [-1.262, 2.177, -10.515], [-3.78, -2.183, -10.517], [-2.521, 4.358, -10.516], [-5.04, -0.004, -10.517], [-3.78, 2.181, -10.508], [-5.038, -1.456, -10.029], [-2.518, 2.905, -10.029], [-3.781, 0.724, -10.032], [-2.52, -1.456, -10.03], [-5.042, 2.905, -10.028], [-1.265, 0.725, -10.026], [-1.262, 5.084, -10.03], [-5.035, -1.451, -8.481], [-2.517, 2.91, -8.477], [-5.037, 2.909, -8.476], [-3.78, 0.726, -8.48], [-1.263, 0.726, -8.479], [-2.518, -1.45, -8.482], [-1.263, 5.09, -8.479], [-1.261, -0.726, -7.966], [-5.038, 1.454, -7.966], [-1.257, 3.636, -7.968], [-3.777, -0.728, -7.966], [-2.521, 1.454, -7.969], [-5.04, -2.905, -7.969], [-3.776, 3.638, -7.968], [-1.257, -0.724, -6.425], [-1.255, 3.639, -6.426], [-5.034, 1.456, -6.421], [-3.773, -0.722, -6.424], [-3.775, 3.641, -6.423], [-5.035, -2.905, -6.424], [-2.517, 1.458, -6.424], [-1.257, 2.187, -5.908], [-5.032, 0.002, -5.91], [-2.513, 4.365, -5.912], [-3.775, 2.186, -5.909], [-5.035, -4.359, -5.909], [-3.776, -2.174, -5.909], [-2.514, 0.003, -5.911], [-5.031, 0.003, -4.369], [-1.258, 2.184, -4.366], [-2.515, 0.004, -4.369], [0.002, 0.002, -4.367], [-2.516, 4.36, -4.371], [-3.777, -2.178, -4.367], [-3.775, 2.185, -4.366], [-5.034, -1.449, -3.855], [-1.256, 5.088, -3.857], [-3.773, 0.73, -3.855], [-5.035, 2.91, -3.854], [-1.256, 0.729, -3.855], [-2.516, 2.91, -3.853], [-2.514, -1.452, -3.858], [-5.036, -1.454, -2.313], [-1.259, 5.088, -2.313], [-3.777, 0.727, -2.313], [-5.036, 2.907, -2.313], [-1.259, 0.727, -2.313], [-2.518, 2.907, -2.313], [-2.518, -1.454, -2.313], [-3.777, -0.727, -1.799], [-5.036, 1.454, -1.799], [-2.518, 1.454, -1.799], [-3.777, 3.634, -1.799], [-5.036, -2.907, -1.799], [-1.259, 3.634, -1.799], [-1.259, -0.727, -1.799], [-3.777, -0.727, -0.257], [-5.036, 1.454, -0.257], [-2.518, 1.454, -0.257], [-3.777, 3.634, -0.257], [-5.036, -2.907, -0.257], [-1.259, 3.634, -0.257], [-1.259, -0.727, -0.257], [-2.518, 0.0, 0.257], [-3.777, 2.18, 0.257], [-1.259, 2.18, 0.257], [-2.518, 4.361, 0.257], [-3.777, -2.18, 0.257], [-5.036, 0.0, 0.257], [-1.259, 6.541, 0.257], [-2.518, 0.0, 1.799], [-3.777, 2.18, 1.799], [-1.259, 2.18, 1.799], [-2.518, 4.361, 1.799], [-3.777, -2.18, 1.799], [-5.036, 0.0, 1.799], [-1.259, 6.541, 1.799], [-1.259, 0.727, 2.313], [-2.518, 2.907, 2.313], [-5.036, -1.454, 2.313], [-1.259, 5.088, 2.313], [-2.518, -1.454, 2.313], [-3.777, 0.727, 2.313], [-5.036, 2.907, 2.313], [-1.26, 0.726, 3.857], [-2.516, 2.908, 3.855], [-5.033, -1.455, 3.856], [-1.26, 5.088, 3.856], [-2.519, -1.454, 3.855], [-3.777, 0.728, 3.855], [-5.034, 2.911, 3.855], [-3.774, 3.635, 4.369], [-5.035, -2.909, 4.369], [-2.518, 1.455, 4.37], [-3.776, -0.725, 4.368], [-1.259, -0.729, 4.371], [-5.036, 1.456, 4.366], [-1.256, 3.633, 4.368], [-5.036, -2.906, 5.913], [-3.774, 3.636, 5.912], [-1.261, -0.725, 5.915], [-3.778, -0.727, 5.911], [-1.258, 3.634, 5.911], [-5.036, 1.457, 5.91], [-2.52, 1.454, 5.913], [-3.775, -2.181, 6.427], [-1.26, 2.18, 6.427], [-5.035, 0.004, 6.428], [-5.036, -4.361, 6.427], [-2.521, 0.001, 6.428], [-2.515, 4.361, 6.427], [-3.777, 2.182, 6.428], [-3.776, -2.178, 7.978], [-6.294, 2.183, 7.979], [-5.036, 0.002, 7.981], [-1.256, 2.182, 7.977], [-2.515, 0.004, 7.978], [-2.52, 4.363, 7.978], [-3.776, 2.181, 7.981], [-1.262, 5.089, 8.458], [-2.516, 2.909, 8.457], [-5.034, 2.909, 8.46], [-2.518, -1.449, 8.462], [-1.258, 0.73, 8.467], [-3.776, 0.727, 8.461], [-5.034, -1.451, 8.465], [-2.521, -1.444, 9.566], [-1.255, 0.73, 9.569], [-5.029, -1.454, 9.569], [-1.258, 5.096, 9.572], [-5.041, 2.917, 9.57], [-2.517, 2.902, 9.571], [-3.772, 0.717, 9.572], [-1.843, 3.979, 12.409], [-4.363, 1.799, 12.412], [-1.214, 0.708, 13.426], [-3.732, -1.472, 13.41], [-5.615, 0.701, 15.307], [-3.107, 2.895, 15.306], [-2.473, -0.38, 16.426], [-4.989, -2.566, 16.425], [-1.842, 3.976, 18.375], [-4.359, 1.795, 18.375], [-3.73, -1.476, 19.451], [-1.212, 0.704, 19.456], [-3.102, 2.886, 21.406], [-5.616, 0.701, 21.406]]}}], "run_times": ["structure search with the learned potential PET-MAD, 2 runs (164 to 174 atoms): 1,015 to 1,170 s each on 16 vCPUs (AMD EPYC, Intel Xeon).", "r²SCAN relaxation in our DFT code, 2 runs (164 to 174 atoms): 1,039 to 1,091 s each on 16 vCPUs (Intel Xeon).", "r²SCAN single point in our DFT code, 2 runs (164 to 174 atoms): 995 to 1,403 s each on 16 vCPUs (Intel Xeon)."]}